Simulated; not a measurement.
{"formula": "Ta2V3Ge", "space_group": "P6_3/mmc", "property": "orbital make-up of the electronic states", "method": {"name": "r²SCAN, with Löwdin's projections of the states", "program": "our DFT code", "known_error": "In our tests on 61 crystals, our DFT code and VASP agreed within 0.05 eV on a centre and 1 point on a share nine times in ten, but another choice of orbitals often changes a share by 10 to 60% of itself, and typically moves a centre by 0.1 eV, or by 0.3 for an early metal's d and 0.7 for a metal's p."}, "notes": ["Our DFT code projects the states on free atoms' orbitals, made orthogonal by Löwdin's method, and our own script averages over energy, so counts and shares are approximate.", "A shell's centre is the mean energy of the middle 80% of its filled states, over all its element's atoms, and its marks are the means around their 10% and 90% points. Its count includes its share of the bonds, so a formally empty shell has one too.", "Energies are from the Fermi level, and states are counted down to −17 eV. A shell may have gaps between its marks, so its centre is a mean and needn't be a level. Weight in a distant band can pull a mark far out, and the centre too.", "Densities of states are of both spins, and are converged to about 5%, except beside narrow peaks and in dips. Those at the Fermi level are averaged over about 0.1 eV, so beside a steep edge they take in its tail.", "The rest of the states lies in shells that aren't named, such as most elements' outer s, or in no orbital, as between the atoms. Most metals' empty p shells aren't projected on, so their neighbours' counts and shares take in part of that weight.", "These states are calculated without spin–orbit coupling, which would split Ta 5d."], "values": {"filled_shells": {"Ta 5d": {"electrons_per_atom": 4.0, "centre_eV": -1.82, "lower_mark_eV": -4.3, "upper_mark_eV": -0.4}, "V 3d": {"electrons_per_atom": 4.0, "centre_eV": -1.45, "lower_mark_eV": -3.5, "upper_mark_eV": -0.3}, "Ge 4s": {"electrons_per_atom": 1.3, "centre_eV": -9.58, "lower_mark_eV": -10.3, "upper_mark_eV": -5.1}, "Ge 4p": {"electrons_per_atom": 3.1, "centre_eV": -3.72, "lower_mark_eV": -5.6, "upper_mark_eV": -1.2}}, "states_at_the_fermi_level_per_eV_per_atom": 1.14, "mean_states_per_eV_per_atom_in_ranges_from_the_fermi_level": {"−1.5 to 0 eV": 1.32, "−0.3 to 0 eV": 1.32, "0 to 0.3 eV": 0.9, "0 to 1.5 eV": 0.55}, "shares_at_the_fermi_level_percent": {"V 3d": 58, "Ta 5d": 26, "Ge 4p": 4, "Ge 4s": 1, "the rest": 11}, "states_at_the_fermi_level_per_eV_per_atom_of_its_element": {"Ta 5d": 0.89, "V 3d": 1.32, "Ge 4s": 0.056, "Ge 4p": 0.27}}, "structure": {"cell": {"a": 4.966, "c": 8.381}, "sites": [["Ta", "4f", "1/3", "2/3", 0.0619], ["V", "6h", 0.8271, 0.6542, 0.25], ["Ge", "2a", 0, 0, 0]], "relaxed_in": "r²SCAN", "starting_structure": "a calculated one from the Materials Project"}, "ground_state": {"method": "r²SCAN", "program": "our DFT code", "energy_above_hull_meV_per_atom": 18, "magnetic_order": "none"}, "notes_on_the_results": {"notes": ["Within 1.5 eV of the Fermi level the density of states, per eV and atom and averaged over about 0.1 eV, is highest (1.87) at the lower end of that range. Within 1.5 eV of the Fermi level it is lowest (0.20) at +0.80 eV."]}, "run_times": {"this_property": ["Our DFT code, r²SCAN single point with density of states (12 atoms, 320 k-points, 1,800-point k-mesh for the density of states): 16 s on 16 vCPUs (AMD EPYC)."]}}